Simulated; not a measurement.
{"formula": "ScNiIn", "space_group": "P-62m", "property": "electric field gradients and quadrupole couplings", "method": {"name": "r²SCAN", "program": "our DFT code", "known_error": "In our tests on 74 crystals, 83 quadrupole couplings of various elements lay typically 10% from the measured ones, and within 25% four times in five, though small ones can be far off."}, "notes": ["The gradients are for atoms at rest. Vzz is the tensor's principal value of largest size. A coupling is the size of eQVzz/h, for the isotope's tabulated quadrupole moment Q (Stone, IAEA, INDC(NDS)-0833, 2021). A site's number counts its element's sites in the structure's order.", "Spin–orbit coupling is left out, which can move the gradients at and beside In. In our tests it moved some heavy elements' by next to nothing, and Bi's in Bi₂Se₃ by over half."], "caution": "Some of these results are doubtful; see the notes after them.", "structure": {"cell": {"a": 7.323, "c": 3.418}, "sites": [["Sc", "3f", 0.4033, 0, 0], ["Ni", "1a", 0, 0, 0], ["Ni", "2d", "1/3", "2/3", 0.5], ["In", "3g", 0.7331, 0, 0.5]], "relaxed_in": "r²SCAN", "starting_structure": "a calculated one from the Alexandria database"}, "values": {"sites": {"Sc": {"Vzz_1e21_V_per_m2": 1.29, "asymmetry": 0.26, "isotope": "45Sc", "quadrupole_coupling_size_MHz": 6.87, "highest_NQR_line_MHz": 1.46}, "Ni1": {"Vzz_1e21_V_per_m2": 3.18, "asymmetry": 0.0, "isotope": "61Ni", "quadrupole_coupling_size_MHz": 12.5, "highest_NQR_line_MHz": 6.24}, "Ni2": {"Vzz_1e21_V_per_m2": 6.12, "asymmetry": 0.0, "isotope": "61Ni", "quadrupole_coupling_size_MHz": 24.0, "highest_NQR_line_MHz": 12.0}, "In": {"Vzz_1e21_V_per_m2": 7.2, "asymmetry": 0.57, "Vzz_axis": "along c", "isotope": "115In", "quadrupole_coupling_size_MHz": 134, "highest_NQR_line_MHz": 21.8}}}, "ground_state": {"method": "r²SCAN", "program": "our DFT code", "energy_above_hull_meV_per_atom": 14, "magnetic_order": "none"}, "notes_on_the_results": {"notes": ["By Löwdin's projections, In's p orbital along the axis of Vzz holds 0.81 electrons, and the two across it 0.93 each on average. These counts move charge from anions to cations, so they compare only between sites with like neighbours, and to about 0.03 electron. In our tests an imbalance of under 0.2 electron followed the gradient poorly.", "The gradient at Ni1 and Ni2 is less sure than the known error says. In our repeats of gradients over 0.3 × 10²¹ V/m² that passed our other checks, our DFT code's and VASP's sizes differed by over a quarter at 17 of 48 sites of Ni and 12 of 44 of Ir, against 4% of all others.", "At Sc, Ni1 and Ni2, a coarser mesh of k-points may change the gradient by up to a quarter, or by 0.04 × 10²¹ V/m² where it is small.", "The remaining notes are on the crystal's structure and ground state.", "Another structure of this formula, one from Alexandria in space group Pmma, lies 14 meV per atom below the crystal."]}, "run_times": {"this_property": ["Our DFT code, r²SCAN single point with electric field gradients (9 atoms, 2,904 k-points): 25 s on 16 vCPUs (AMD EPYC).", "Our DFT code, r²SCAN single point with electric field gradients (9 atoms, 1,539 k-points): 30 s on 4 vCPUs (AMD EPYC).", "Our DFT code, r²SCAN single point (9 atoms, 686 k-points): 32 s on 4 vCPUs (AMD EPYC).", "Together these used 11 vCPU-minutes."]}}